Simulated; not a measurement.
{"formula": "Cu3Cr4O12", "space_group": "Im-3", "property": "relaxed structure and formation energy", "method": {"name": "r²SCAN+U (U = 1 eV on Cr)", "program": "dft", "known_error": "On oxides and halides with a U in our tests, it missed measured formation enthalpies by 0.03 eV per atom and volumes by 1% on average. Its competing phases and elements may have used any of our builds. Put on one zero, their energies agreed within 0.13 meV per atom in nine of ten, but about one magnetic run in fifty ended in another state."}, "notes": ["A learned potential took the relaxation's first steps, and DFT finished it. No distortion of lower symmetry was looked for, except any that an order of spins or orbitals brings, so the crystal may be unstable against one.", "The hull is built from a list of measured and predicted phases of these elements, in the same method. Most of those were relaxed by a learned potential and then loosely by DFT, which in a few left the potential's cell as it was.", "The energies of the metals with a U, and of O₂, F₂ and Cl₂, each have a shift that is fitted to measured formation enthalpies.", "The formation energy is relative to fcc Cu, Cr's fitted energy and O₂'s fitted energy.", "Our list of phases has no other structure of this formula, so none was compared.", "r²SCAN binds monovalent Cu in oxides too weakly against divalent Cu and the metal, by about 0.1 eV for each Cu atom in our test against measurement. So it makes Cu₂O unstable against CuO and Cu, though the real one is stable.", "r²SCAN+U can choose the wrong magnetic order, or give one to a crystal that really has none."], "caution": "Some of these results are doubtful; see the notes after them.", "values": {"formation_energy_eV_per_atom": -1.546, "energy_above_hull_meV_per_atom": 46, "band_gap_eV": 0.0, "states_at_fermi_level_per_eV_per_atom": 0.22, "unenhanced_sommerfeld_coefficient_mJ_per_K2_per_mol_of_atoms": 0.52, "density_g_per_cm3": 5.37, "volume_Å3_per_atom": 9.61, "magnetic_order": "antiferromagnetic", "kind_of_order_is_decided_in_this_method": true, "net_moment_μB_per_formula_unit": 0.0, "dimensions_of_bonding": 3, "is_polar": false, "nearest_neighbours_Å": {"Cu–O": 1.84, "Cr–O": 1.91}, "neighbours": {"Cu": "8 O (4 at 1.84 and 4 at 2.65 Å) [CuO₄ square]", "Cr": "6 O at 1.91 Å [CrO₆ octahedron]", "O": "2 Cu at 1.84 and 2.65 Å and 2 Cr at 1.91 Å"}, "shortest_distances_of_other_pairs_Å": {"Cu–Cr": 3.1, "Cu–Cu": 3.57, "Cr–Cr": 3.57}, "lowest_mixture_of_other_formulas": [{"formula": "CrO2", "space_group": "P4_2/mnm", "share_of_atoms": 0.474, "formation_energy_eV_per_atom": -2.077, "structure_is_from": "the Materials Project"}, {"formula": "CuCrO4", "space_group": "Cmcm", "share_of_atoms": 0.316, "formation_energy_eV_per_atom": -1.363, "structure_is_from": "the Materials Project"}, {"formula": "CuO", "space_group": "C2/c", "share_of_atoms": 0.21, "formation_energy_eV_per_atom": -0.845, "structure_is_from": "the Materials Project"}], "energy_above_that_mixture_meV_per_atom": 46}, "structure": {"cell": {"a": 7.148}, "sites": [["Cu", "6b", 0, 0.5, 0.5], ["Cr", "8c", 0.25, 0.25, 0.25], ["O", "24g", 0, 0.1785, 0.3144]], "relaxed_in": "r²SCAN+U (U = 1 eV on Cr)", "before_relaxation": {"source": "a calculated one from the Alexandria database", "space_group": "Im-3", "cell": {"a": 7.297}, "sites": [["Cu", "6b", 0, 0.5, 0.5], ["Cr", "8c", 0.25, 0.25, 0.25], ["O", "24g", 0, 0.1757, 0.3169]]}}, "notes_on_the_results": {"notes": ["The states at the Fermi level are averaged over about 0.1 eV. Its bands overlap so little that this average may be what gives it most of them, so they and the Sommerfeld coefficient are only rough.", "Through its 8 O, Cu shares edges with 4 Cu and 8 Cr. Through its 6 O, Cr shares edges with 6 Cu, and corners with 6 Cr (Cr–O–Cr 138°).", "The relaxed crystal is itself among the listed phases, one built by analogy with a form of Cu₃Mo₄O₁₂.", "In its magnetic order, a distortion strains the crystal by up to 0.9% and shifts atoms by up to 0.01 Å, which is averaged out in the structure that is given.", "Occupations of the d shells' natural orbitals, out of 1 for each spin, with U = 1 eV on Cr: Cr, majority 0.93, 0.92, 0.64, 0.38, 0.36 and minority 0.30, 0.29, 0.17, 0.13, 0.12.", "The electrons with a U may settle in several states, and this is the lowest that a search found in this cell.", "It has no gap, as the valence and conduction bands overlap, by at least 0.13 eV.", "The crystal comes out as a metal with its U, which suits insulators: a U favours moments, and an order of charges or orbitals that would open a gap can be missed."]}, "run_times": {"relaxation_and_ground_state": ["The learned potential PET-OMat, first guess at the structure, which DFT may not use (19 atoms): 10 s on 4 vCPUs (AMD EPYC).", "r²SCAN+U single point, 18 runs: from 11 s (19 atoms, 4×4×4 k-mesh, spin-polarised) to 31 s (38 atoms, 3×3×3 k-mesh, spin-polarised, light settings) on 4 vCPUs (AMD EPYC), summing to 6.0 min.", "r²SCAN+U single point, 15 runs (spin-polarised): from 12 s (19 atoms, 6×6×6 k-mesh, light settings) to 77 s (38 atoms, 256 k-points) on 16 vCPUs (AMD EPYC), summing to 7.6 min.", "r²SCAN+U search for the lowest filling of the orbitals, 2 runs (spin-polarised, light settings): 18 s (19 atoms, 3×3×3 k-mesh) and 23 s (38 atoms, 8 k-points) on 4 vCPUs (AMD EPYC).", "r²SCAN+U relaxation, 3 runs (spin-polarised): from 17 s (19 atoms, 6×6×6 k-mesh, 6 steps) to 69 s (38 atoms, 108 k-points, 5 steps) on 16 vCPUs (AMD EPYC), summing to 1.9 min.", "r²SCAN+U single point with band energies, 3 runs (38 atoms, 256 k-points, spin-polarised): from 55 s (bands at 14 k-points) to 1.8 min (bands at 142 k-points) on 16 vCPUs (AMD EPYC), summing to 3.8 min.", "Together these used 4.0 vCPU-hours."]}}